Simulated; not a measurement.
{"formula": "Ca2Ir2GeSi", "space_group": "P4mm", "property": "band gap", "method": {"name": "HSE06, without phonons or spin–orbit coupling", "program": "dft", "known_error": "In our tests HSE06 closed several narrow gaps, of up to 0.3 eV, and an optical one of 0.75 eV. A zero can also be false where the real crystal has a lower symmetry."}, "values": {"band_gap_eV": 0.0, "band_gap_with_spin_orbit_eV": null}, "structure": {"cell": {"a": 4.145, "c": 6.976}, "sites": [["Ca", "1a", 0, 0, 0], ["Ca", "1b", 0.5, 0.5, 0.3466], ["Ir", "2c", 0.5, 0, 0.6781], ["Ge", "1a", 0, 0, 0.4716], ["Si", "1b", 0.5, 0.5, 0.8555]], "relaxed_in": "r²SCAN", "starting_structure": "a calculated one from the Open Quantum Materials Database"}, "ground_state": {"method": "r²SCAN", "program": "dft", "energy_above_hull_meV_per_atom": 68, "band_gap_eV": 0.0, "band_gap_with_spin_orbit_eV": 0.0, "magnetic_order": "none"}, "notes_on_the_results": {"notes": ["HSE06 with spin–orbit coupling wasn't run, since so plain a metal would have no gap with it either."]}, "run_times": {"this_property": ["HSE06 single point with band energies (6 atoms, 128 k-points, bands at 4 k-points): 18 s on 16 vCPUs (AMD EPYC)."]}}